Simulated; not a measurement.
{"formula": "Y3Sc2Al3O12", "space_group": "Ia-3d", "property": "relaxed structure and ground state", "method": {"name": "revPBE", "program": "dft", "in_general": "The crystal is relaxed with density functional theory in a plane-wave PAW code, using revPBE, a GGA functional, with spin. DFT starts from a learned potential's guess (PET-MAD or PET-OMat) where that lies near the starting structure, and from the starting structure too where the guess goes far. A few collinear magnetic orders are tried wherever a moment survives, and the relaxation keeps the starting symmetry unless such an order lowers it. All this is at 0 K, for perfectly ordered crystals, without zero-point energy, spin–orbit coupling, a Hubbard U or long-range dispersion forces."}, "structure": {"cell": {"a": 12.5}, "sites": [["Y", "24c", 0.125, 0, 0.25], ["Sc", "16a", 0, 0, 0], ["Al", "24d", 0.375, 0, 0.25], ["O", "96h", 0.031, 0.0562, 0.6568]], "relaxed_in": "revPBE", "starting_structure": "a calculated one from the Materials Project", "before_relaxation": {"space_group": "Ia-3d", "cell": {"a": 12.447}, "sites": [["Y", "24c", 0.125, 0, 0.25], ["Sc", "16a", 0, 0, 0], ["Al", "24d", 0.375, 0, 0.25], ["O", "96h", 0.0313, 0.0565, 0.6568]]}}, "values": {"volume_Å3_per_atom": 12.21, "density_g_per_cm3": 4.28, "formation_energy_eV_per_atom": -3.221, "band_gap_eV": 4.38, "least_direct_gap_eV": 4.38, "magnetic_order": "none"}, "notes_on_the_results": {"notes": ["Relaxed Y₃Sc₂Al₃O₁₂: space group Ia-3d, 80 atoms in the primitive cell, 12.21 Å³ per atom, 4.28 g/cm³", "Neighbours: Y has 8 O (4 at 2.38 and 4 at 2.49 Å). Sc has 6 O at 2.12 Å [ScO₆ octahedron, angles 86 to 94°]. Al has 4 O at 1.80 Å [AlO₄ tetrahedron, angles 98 to 115°]. O has 1 Al at 1.80 Å, 1 Sc at 2.12 Å (Al–O–Sc 126°) and 2 Y at 2.38 and 2.49 Å. The shortest Y–Al distance is 3.13 Å, Y–Sc 3.49 Å, Sc–Al 3.49 Å, Y–Y 3.83 Å and Al–Al 3.83 Å.", "Formation energy: −3.221 eV per atom, from hcp Y (space group P6_3/mmc), hcp Sc (space group P6_3/mmc, ferromagnetic in revPBE, unlike the real metal), fcc Al (space group Fm-3m) and O₂ molecules.", "Magnetism: no moments survive from a start with parallel spins.", "Band gap (revPBE): 4.38 eV, direct, at Γ."]}, "run_times": {"this_calculation": ["The learned potential PET-MAD, first guess at the structure, which DFT may not use (80 atoms): 20 s on 4 vCPUs (AMD EPYC).", "revPBE single point, 2 runs (80 atoms): 12 s (3×3×3 k-mesh, spin-polarised) and 19 s (4×4×4 k-mesh) on 16 vCPUs (AMD EPYC).", "revPBE relaxation (80 atoms, 3×3×3 k-mesh, 5 steps): 20 s on 16 vCPUs (AMD EPYC).", "revPBE single point with band energies, 3 runs (80 atoms, 3×3×3 k-mesh): from 11 s (bands at 2 k-points) to 16 s (bands at 8 k-points) on 16 vCPUs (AMD EPYC), summing to 41 s.", "Together these used 26 vCPU-minutes."]}}